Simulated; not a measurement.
{"formula": "C24H26N2O2Si2", "space_group": "P-1", "property": "Bader charges", "method": {"name": "r²SCAN+rVV10, with Bader's analysis of an all-electron density by linearised augmented plane waves (LAPW), on the structure that was relaxed by PAW", "program": "dft", "known_error": "We give no figure for the error by LAPW, which is used since the crystal has a C–C bond under 1.3 Å. How the electrons of a short C–C bond, triple or double, are divided between its two carbons is sensitive to the method and the basis, so those carbons' own charges are less sure than an element's mean."}, "notes": ["Sites are numbered by element in the order of the structure's list, and are given only where an element's atoms differ by 0.05 e or more.", "A Bader charge is not an oxidation state: in a salt it's usually smaller, and in an alloy it also counts how the atoms share the space.", "Our own script averages the atoms' charges, and gives any maximum of the density on a bond between two like atoms of a non-metal or metalloid to those atoms.", "The remaining notes are on the crystal's structure and ground state.", "In a crystal of molecules, the gap in r²SCAN+rVV10 was typically 35 to 45% narrower than by G₀W₀ in our tests."], "values": {"mean_charges_e": {"N": -1.17, "H": 0.03, "Si": 2.97, "C": -0.09, "O": -1.12}, "charges_of_unlike_sites_e": {"H1": 0.05, "H2": 0.02, "H3": 0.02, "H4": 0.02, "H5": 0.09, "H6": 0.02, "H7": 0.01, "H8": 0.02, "H9": 0.02, "H10": 0.03, "H11": 0.03, "H12": 0.01, "H13": 0.01, "C1": -0.04, "C2": -0.36, "C3": -0.04, "C4": -0.77, "C5": -0.76, "C6": -0.03, "C7": -0.47, "C8": -0.76, "C9": 1.21, "C10": 0.05, "C11": 0.45, "C12": 0.47}, "mean_basin_volumes_Å3": {"N": 15.9, "H": 7.1, "Si": 4.4, "C": 12.4, "O": 15.5}}, "structure": {"cell": {"a": 6.102, "b": 9.173, "c": 11.149, "alpha": 73.53, "beta": 72.64, "gamma": 84.26}, "sites": [["N", "2i", 0.1993, -0.0073, 0.3633], ["H", "2i", 0.0733, 0.2241, 0.5248], ["H", "2i", 0.09, 0.5517, 0.8633], ["H", "2i", 0.1688, 0.5043, 0.7128], ["H", "2i", 0.1839, 0.0236, 0.8418], ["H", "2i", 0.2065, 0.7884, 0.6114], ["H", "2i", 0.2404, 0.1755, 0.6989], ["H", "2i", 0.2692, 0.6969, 0.1734], ["H", "2i", 0.291, 0.8548, 0.0358], ["H", "2i", 0.3276, 0.6684, 0.0162], ["H", "2i", 0.3199, 0.6814, 0.3959], ["H", "2i", 0.3966, 0.4056, 0.4194], ["H", "2i", 0.3694, 0.4793, 0.8043], ["H", "2i", 0.4315, 0.1349, 0.7974], ["Si", "2i", 0.0846, 0.2727, 0.8925], ["C", "2i", 0.0427, 0.3452, 0.5128], ["C", "2i", 0.1464, 0.2112, 0.0522], ["C", "2i", 0.18, 0.6017, 0.4415], ["C", "2i", 0.1884, 0.4707, 0.8115], ["C", "2i", 0.2304, 0.7382, 0.0797], ["C", "2i", 0.2228, 0.4469, 0.4543], ["C", "2i", 0.2042, 0.1643, 0.1521], ["C", "2i", 0.251, 0.1385, 0.7992], ["C", "2i", 0.2787, 0.108, 0.264], ["C", "2i", 0.3311, 0.8776, 0.5635], ["C", "2i", 0.3364, 0.9817, 0.444], ["C", "2i", 0.4996, 0.9019, 0.6144], ["O", "2i", 0.4618, 0.1792, 0.2704]], "relaxed_in": "r²SCAN+rVV10", "starting_structure": "a measured one from the Crystallography Open Database"}, "ground_state": {"method": "r²SCAN+rVV10", "program": "dft", "energy_above_hull_meV_per_atom": 318, "magnetic_order": "none"}, "notes_on_the_results": {"notes": ["The basins leave out 3% of the cell, where the density is under 0.001 electrons per bohr³.", "The remaining notes are on the crystal's structure and ground state.", "Its volume ends 6% smaller than in the measured structure from which it began. The calculation leaves out thermal and zero-point expansion."]}, "run_times": {"this_property": ["r²SCAN+rVV10 all-electron LAPW single point with Bader charges (56 atoms, 72 k-points): 6.0 min on 16 vCPUs (Intel Xeon)."]}}